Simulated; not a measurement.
{"formula": "In7RhGeO8", "space_group": "F-43m", "property": "lattice thermal conductivity", "of": {"temperature_K": 600}, "method": {"name": "the phonons' Boltzmann equation with three-phonon, four-phonon and isotope scattering, and wave-like tunnelling between branches, on forces from r²SCAN", "program": "The DFT code, phono3py 4.13 and FourPhonon 1.3, with our own scripts for the force constants", "known_error": "In our tests near 300 K, some in PBEsol, crystals that were too anharmonic for this method or had imaginary modes came out at 0.3 to 4 times the measured value."}, "notes": ["The crystal is taken as perfectly ordered, and any mixing of its elements on one kind of site, as in a solid solution, would usually lower the conductivity, and greatly if their masses differ widely.", "An element's sites are numbered in the order in which the structure lists them.", "Wavevectors q are in the reciprocal axes of the conventional cell.", "The remaining notes are on the crystal's structure and ground state.", "The gap of an oxide of Zn, Cd, In or tetravalent Sn in r²SCAN is often half the real one."], "caution": "Some of these results are doubtful; see the notes after them.", "structure": {"cell": {"a": 10.143}, "sites": [["In", "4a", 0, 0, 0], ["In", "24g", 0.4994, 0.25, 0.25], ["Rh", "4c", 0.25, 0.25, 0.25], ["Ge", "4b", 0.5, 0.5, 0.5], ["O", "16e", 0.6012, 0.6012, 0.6012], ["O", "16e", 0.8796, 0.8796, 0.8796]], "relaxed_in": "r²SCAN", "starting_structure": "a guess, made by putting other elements into another crystal's structure, and relaxing or resizing it with learned potentials"}, "values": {"conductivity_W_per_m_K": null}, "ground_state": {"method": "r²SCAN", "program": "dft", "energy_above_hull_meV_per_atom": 0, "magnetic_order": "none"}, "notes_on_the_results": {"notes": ["The conductivity isn't settled, since at 600 K the calculated widths of its phonons are on average 8.2% of their frequencies, and we trust this perturbation theory only up to 8%. The fitted force constants give no imaginary phonon.", "The solution itself came to 2.82 W/(m K), as a mean over directions. That and the figures below may be far off, and count as no values. In our tests, crystals that were too anharmonic mostly came out at 0.4 to 0.9 times their measured conductivities, but CuI at 4 times. The force constants were fitted to the forces in 52 randomly displaced supercells, with Born charges found by perturbation theory with r²SCAN.", "The heat capacity is 2.57 MJ/(m³ K). In displacements as large as classical thermal motion's, the cubic forces are 24% of the harmonic ones. The strongest bonds set that figure, which says little of a loosely held atom. Over all the modes, most of which carry little heat, the phonons' widths are on average 8.2% of their frequencies. Four-phonon collisions make 17% of the scattering of those that carry the heat.", "Half of the heat is carried by phonons below 42 cm⁻¹, and nine tenths below 118, in a spectrum that reaches 711 and whose widest gap runs from 498 to 661. Half is carried by free paths of over 38 nm, in modes that hold 0.25% of the heat capacity. Half is carried by phonons that are faster than 2.9 km/s, and half by those that live longer than 14 ps. These medians follow whichever modes still carry the heat, so more scattering can raise them.", "By frequency, 29% of the heat is carried below 40 cm⁻¹, and from there, in steps of 20 cm⁻¹, the shares are 48, 3, 5, 5 and 5%, with 5% above 140. By branch, counted from the lowest at each wavevector, the first 6 carry 25, 30, 24, 0, 0 and 4%, and the other 45 together 16%.", "These are the 8 modes with the largest shares of the heat on this mesh of 343 wavevectors, each with its number of equivalent wavevectors, its frequency, speed and lifetime, and their joint share: branch 3 at q = (2/7, 0, 0), ×6, 53 cm⁻¹, 5.5 km/s, 20 ps, 11.7%; branch 3 at q = (1/7, 1/7, 1/7), ×8, 41 cm⁻¹, 5.0 km/s, 16 ps, 11.4%; branch 1 at q = (1/7, 1/7, 1/7), ×8, 24 cm⁻¹, 2.9 km/s, 43 ps, 10.3%; branch 2 at q = (1/7, 1/7, 1/7), ×8, 24 cm⁻¹, 2.9 km/s, 43 ps, 10.3%; branch 2 at q = (2/7, 2/7, 0), ×12, 42 cm⁻¹, 2.8 km/s, 27 ps, 7.2%; branch 2 at q = (3/7, 1/7, 1/7), ×24, 42 cm⁻¹, 2.9 km/s, 12 ps, 5.8%; branch 1 at q = (3/7, 1/7, 1/7), ×24, 38 cm⁻¹, 2.3 km/s, 11 ps, 3.4%; branch 1 at q = (2/7, 2/7, 0), ×12, 31 cm⁻¹, 2.4 km/s, 13 ps, 2.5%. The modes nearest Γ also stand for the longer waves that the mesh misses, so their shares, and those of the lowest frequencies, depend on the mesh. The four-phonon rates are sampled at random, so the lifetime and share of a mode that is scattered mostly that way can be far off.", "It would be 20% higher without four-phonon scattering, the same with one isotope of each element, and the same by relaxation times. Tunnelling between modes gives 17% of it, or 0.47 W/(m K), which is left out of the shares of the heat above. Our own correction for the longest sound waves, which phono3py's mesh samples poorly, gives 18% of the conductivity. In grains of 100 nm, whose walls scatter every phonon, it is 1.95 W/(m K), or 69% as much. That includes 0.45 W/(m K) of tunnelling, which was calculated again with the walls' scattering added to the modes' widths. Of the heat in those grains, tunnelling aside, half is carried below 49 cm⁻¹ and nine tenths below 129, and the lowest three branches carry 68%. Tunnelling isn't calculated again for the mean values without four-phonon scattering and with one isotope of each element, but is held at 0.47 W/(m K).", "By the fitted force constants, the lowest optical mode at Γ is 61 cm⁻¹, with 98% of its kinetic energy on In (98% on In2); and the lowest mode of the waves that double the cell, at X, is 61 cm⁻¹, moving the atoms mostly across the wavevector, with 84% of its kinetic energy on In (64% on In2 and 20% on In1). A mode can be low because its atoms are heavy, so these shares needn't show which atom is held most loosely.", "At 600 K its phonons are strongly damped. Heat then also shifts their frequencies, which is left out, and can change the value by a third or more.", "A separate calculation of its harmonic spectrum, by frozen waves, found no imaginary mode at its own wavevectors."]}, "run_times": {"this_property": ["Drawing of randomly displaced supercells: 1 s on 4 vCPUs (AMD EPYC).", "r²SCAN single point, 56 runs: from 10 s (51 atoms, 9 k-points) to 36 s (85 atoms, 12 k-points) on 16 vCPUs, summing to 20 min.", "r²SCAN DFPT permittivity and Born charges with their ground state (17 atoms, 5×5×5 k-mesh, further k-points of its own for the field's response): 42 s on 16 vCPUs (AMD EPYC).", "phono3py and FourPhonon, phonon Boltzmann transport with three-phonon scattering and randomly sampled four-phonon processes, after a fit of force constants to given forces (17 atoms, 343 three-phonon q-points): 70 s on 16 vCPUs (AMD EPYC).", "Together these used 5.7 vCPU-hours."]}}